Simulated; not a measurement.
{"formula": "CrPSe2S2", "space_group": "C2/m", "property": "lattice thermal conductivity", "of": {"temperature_K": 600}, "method": {"name": "the phonons' Boltzmann equation with three-phonon, four-phonon and isotope scattering but none by spins, and wave-like tunnelling between branches, on forces from r²SCAN+rVV10", "program": "The DFT code, phono3py 4.13 and FourPhonon 1.3, with our own scripts for the force constants", "known_error": "In our test of r²SCAN+rVV10 near 300 K on 14 crystals of layers or chains, and none of molecules, it was typically a factor of 1.4 from the measured value, and mostly too high. None of those was a metal or a magnet, or held hydrogen."}, "notes": ["The crystal is taken as perfectly ordered, and any mixing of its elements on one kind of site, as in a solid solution, would usually lower the conductivity, and greatly if their masses differ widely.", "The conductivity is a mean over directions, for the perfect lattice as it is at 0 K, whether or not that survives to this temperature.", "The force constants were fitted to the forces in 58 randomly displaced supercells, with Born charges found by perturbation theory with PBEsol+U, on the crystal as relaxed in that, with a U of 2.8 eV on Cr.", "Across weak bonds the value is the least sure: in three layered crystals, other random supercells moved it by 11 to 24%, and the ratio of the best direction to the worst by up to 37%.", "The forces are those of the antiferromagnetic state that was calculated, at 0 K. Heat that the spins carry is left out, and so is their scattering of phonons. That scattering would lower the lattice's part, above all where the spins are disordered. In our test at 300 K, MnF₂, MnO and MnTe, and NiO and Fe₂O₃ with a U, came out at 0.7 to 1.4 times their measured conductivities, but Cr₂O₃ at 3.4 times.", "The strongest bonds set the cubic forces' share, which says little of a loosely held atom.", "The carriers' medians are weighted by the heat that each mode carries, and that of the free path needn't be the product of the other two. These medians follow whichever modes still carry the heat, so more scattering can raise them.", "The carriers' speed along a direction is only its part that way, and the figures that name no direction are of the mean.", "Branches are counted from the lowest at each wavevector.", "The phonons' mesh has 810 wavevectors, and a listed mode's share of the heat is that of all its equivalent wavevectors together. The modes nearest Γ also stand for the longer waves that the mesh misses, so their shares, and those of the lowest frequencies, depend on the mesh.", "Tunnelling between branches is in the conductivity, and is left out of the shares of the heat and of the medians.", "An element's sites are numbered in the order in which the structure lists them.", "The heat capacity and the diffusivity too are the vibrations' alone.", "Wavevectors q are in the reciprocal axes of the conventional cell.", "The remaining notes are on the crystal's structure and ground state.", "Without a U, the gap in r²SCAN+rVV10 of a compound with moments on an open d shell can be several times too narrow.", "r²SCAN+rVV10 can choose the wrong magnetic order, or give one to a crystal that really has none."], "structure": {"cell": {"a": 11.299, "b": 7.524, "c": 6.19, "beta": 91.71}, "sites": [["Cr", "4g", 0, 0.2436, 0], ["P", "4i", 0.2017, 0, 0.8396], ["Se", "4i", 0.1282, 0, 0.172], ["Se", "4i", 0.3985, 0, 0.7896], ["S", "8j", 0.1352, 0.2276, 0.7098]], "relaxed_in": "r²SCAN+rVV10", "starting_structure": "a calculated one from the Open Quantum Materials Database"}, "values": {"conductivity_W_per_m_K": 3.6, "conductivity_by_axis_W_per_m_K": {"a": 5.9, "b": 4.1, "c": 0.82}, "isotopically_pure_conductivity_W_per_m_K": 3.6, "conductivity_in_100_nm_grains_W_per_m_K": 2.4, "conductivity_by_axis_within_one_100_nm_grain_W_per_m_K": {"a": 3.8, "b": 2.9, "c": 0.53}, "frequency_below_which_heat_is_carried_in_100_nm_grains_cm-1": {"50%": 48, "90%": 112}, "percent_of_heat_by_the_lowest_three_branches_in_100_nm_grains": 85, "lattice_thermal_diffusivity_mm2_per_s": 2.0, "isochoric_heat_capacity_MJ_per_m3_K": 1.82, "heat_carriers": {"median_free_path_nm": 39, "median_speed_km_per_s": 2.5, "median_lifetime_ps": 15, "percent_of_heat_capacity_that_carries_half_the_heat": 1.1}, "heat_carriers_along_the_best_direction": {"median_speed_km_per_s": 2.6, "median_lifetime_ps": 15, "percent_of_heat_capacity_that_carries_half_the_heat": 0.58}, "heat_carriers_along_the_worst_direction": {"median_speed_km_per_s": 1.3, "median_lifetime_ps": 23, "percent_of_heat_capacity_that_carries_half_the_heat": 0.18}, "frequency_below_which_heat_is_carried_cm-1": {"50%": 42, "90%": 83}, "percent_of_heat_by_frequency_cm-1": {"0 to 40": 42, "40 to 60": 33, "60 to 80": 14, "80 to 100": 2, "100 to 120": 2, "120 to 140": 3, "over 140": 3}, "percent_of_heat_by_branch": {"1": 24, "2": 33, "3": 32, "4": 1, "5": 0, "6": 1, "7 to 36": 7}, "modes_that_carry_the_most_heat": [{"branch": 3, "at": "q = (1/5, 0, 0)", "equivalent_wavevectors": 2, "frequency_cm-1": 31, "speed_km_per_s": 5.1, "lifetime_ps": 52, "percent_of_heat": 3.0}, {"branch": 3, "at": "q = (0, 1/9, 0)", "equivalent_wavevectors": 2, "frequency_cm-1": 21, "speed_km_per_s": 4.3, "lifetime_ps": 82, "percent_of_heat": 2.7}, {"branch": 3, "at": "q = (1/5, 0, −1/9)", "equivalent_wavevectors": 2, "frequency_cm-1": 32, "speed_km_per_s": 4.8, "lifetime_ps": 50, "percent_of_heat": 2.2}, {"branch": 2, "at": "q = (1/5, 1/9, 0)", "equivalent_wavevectors": 4, "frequency_cm-1": 21, "speed_km_per_s": 3.0, "lifetime_ps": 62, "percent_of_heat": 1.9}, {"branch": 3, "at": "q = (0, 1/9, 1/9)", "equivalent_wavevectors": 4, "frequency_cm-1": 25, "speed_km_per_s": 3.6, "lifetime_ps": 38, "percent_of_heat": 1.8}, {"branch": 3, "at": "q = (1/5, 1/9, 0)", "equivalent_wavevectors": 4, "frequency_cm-1": 41, "speed_km_per_s": 4.9, "lifetime_ps": 20, "percent_of_heat": 1.8}, {"branch": 3, "at": "q = (1/5, 0, 1/9)", "equivalent_wavevectors": 2, "frequency_cm-1": 33, "speed_km_per_s": 4.8, "lifetime_ps": 38, "percent_of_heat": 1.6}, {"branch": 3, "at": "q = (1/5, 1/9, −1/9)", "equivalent_wavevectors": 4, "frequency_cm-1": 41, "speed_km_per_s": 4.7, "lifetime_ps": 20, "percent_of_heat": 1.5}], "heat_capacity_weighted_anharmonic_linewidth_percent_of_frequency": 1.9, "cubic_forces_at_classical_thermal_displacements_percent_of_harmonic": 23, "four_phonon_percent_of_heat_carrying_phonons_scattering": 10, "tunnelling_percent_of_conductivity": 3}, "ground_state": {"method": "r²SCAN+rVV10", "program": "dft", "energy_above_hull_meV_per_atom": 0, "magnetic_order": "antiferromagnetic"}, "notes_on_the_results": {"notes": ["The conductivity would be 13% higher without four-phonon scattering, and 3% lower in the relaxation-time approximation.", "Our own correction for the longest sound waves, which phono3py's mesh samples poorly, gives 10% of the conductivity.", "The grains' walls are taken to scatter every phonon. The conductivity in grains includes 0.12 W/(m K) of tunnelling, which was calculated again with the walls' scattering added to the modes' widths. The values by axis within one grain include tunnelling.", "Tunnelling isn't calculated again for the mean values without four-phonon scattering and with one isotope of each element, but is held at 0.11 W/(m K).", "By the fitted force constants, the lowest optical mode at Γ is 79 cm⁻¹, with 49% of its kinetic energy on S, 37% on Se (25% on Se1 and 12% on Se2) and 14% on Cr; and the lowest mode of the waves that double the cell, at q = (0, 0, 1/2), is 25 cm⁻¹, moving the atoms mostly along a, with 54% of its kinetic energy on Se (28% on Se1 and 26% on Se2), 19% on S, 17% on Cr and 10% on P. Under 40 cm⁻¹ the fit can be off by tens of cm⁻¹, and can hide a weak instability. A mode can be low because its atoms are heavy, so these shares needn't show which atom is held most loosely.", "A separate calculation of its harmonic spectrum, by frozen waves, found no imaginary mode at its own wavevectors."]}, "run_times": {"this_property": ["Drawing of randomly displaced supercells: 3 s on 4 vCPUs (AMD EPYC).", "r²SCAN+rVV10 single point, 62 runs (spin-polarised): from 35 s (72 atoms, 6 k-points) to 2.4 min (96 atoms, 6 k-points) on 16 vCPUs, summing to 73 min.", "PBEsol+U single point (24 atoms, 18 k-points, spin-polarised): 17 s on 4 vCPUs (AMD EPYC).", "PBEsol+U relaxation, 2 runs (24 atoms, spin-polarised): 19 s (75 k-points, 2 steps) and 20 s (18 k-points, 9 steps) on 16 vCPUs (AMD EPYC).", "PBEsol+U single point with band energies, 2 runs (24 atoms, 75 k-points, spin-polarised): 31 s (bands at 42 k-points) and 32 s (bands at 32 k-points) on 16 vCPUs (AMD EPYC).", "PBEsol+U DFPT permittivity and Born charges with their ground state (24 atoms, 48 k-points, further k-points of its own for the field's response, spin-polarised): 3.6 min on 16 vCPUs (AMD EPYC).", "phono3py and FourPhonon, phonon Boltzmann transport with three-phonon scattering and randomly sampled four-phonon processes, after a fit of force constants to given forces (12 atoms, 810 three-phonon q-points): 3.5 min on 16 vCPUs (AMD EPYC).", "Together these used 22 vCPU-hours."]}}